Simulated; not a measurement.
{"formula": "BaFe12O19", "space_group": "P6_3/mmc", "property": "the optical frequencies, with the atoms that move in each", "method": {"name": "lattice dynamics at Γ, starting from the crystal as relaxed in HSEsol", "program": "our DFT code", "as_run": ["Our DFT code calculated the vibrations at Γ by perturbation theory in HSEsol, for the relaxed crystal, in its magnetic order. The force constants come from a coarser k-mesh than usual, on which soft polar vibrations come out too soft."], "in_general": "The harmonic frequencies at the zone centre of the primitive cell are calculated in the ground state's own method and magnetic order, for a metal or an insulator. They leave out the longitudinal shift, anharmonicity and the rest of the zone, so they can't show that a crystal is stable. Against 15 or more crystals' measurements, r²SCAN's and HSE06's highest frequency was typically 2 or 3% off, more if soft. Our DFT code gives the force constants, or VASP the forces on displaced atoms, from which our own scripts take them. The scripts impose the crystal's symmetry and the acoustic sum rule, and find the modes."}, "notes": ["Our DFT code calculated the vibrations at Γ by perturbation theory in HSEsol, for the relaxed crystal, in its magnetic order. The force constants come from a coarser k-mesh than usual, on which soft polar vibrations come out too soft."], "caution": "Some of these results are doubtful; see the notes after them.", "structure": {"cell": {"a": 5.842, "c": 22.925}, "sites": [["Ba", "2c", "1/3", "2/3", 0.25], ["Fe", "2a", 0, 0, 0], ["Fe", "2b", 0, 0, 0.25], ["Fe", "4f", "1/3", "2/3", 0.5273], ["Fe", "4f", "1/3", "2/3", 0.6904], ["Fe", "12k", 0.1687, 0.3374, 0.1084], ["O", "4e", 0, 0, 0.1512], ["O", "4f", "1/3", "2/3", 0.0548], ["O", "6h", 0.8182, 0.6364, 0.25], ["O", "12k", 0.1569, 0.3138, 0.552], ["O", "12k", 0.4979, -0.0042, 0.1494]], "relaxed_in": "HSEsol", "starting_structure": "a measured one from the Crystallography Open Database"}, "values": {"lowest_optical_vibration_at_Γ_in_cm⁻¹": null, "highest_vibration_at_Γ_without_the_longitudinal_shift_in_cm⁻¹": null}, "notes_on_the_results": {"notes": ["This tool's values are printed only as calculated, and are too unsure to count as results. It has a soft vibration that may be polar, which may need a finer k-mesh than is used for a cell of this size.", "Optical vibrations at Γ in cm⁻¹, each with the element that has the largest share of its kinetic energy: 38i (90% Fe), 36 (86% Fe), 51 (×2, 71% Fe), 53 (×2, 47% Fe), 91 (×2, 71% Ba), 92 (×2, 76% Fe), 100 (67% Ba), 100 (70% Fe), 104 (×2, 58% Ba), 119 (79% Ba), 121 (83% Fe), 121 (83% Fe), 127 (91% Fe), 127 (91% Fe), 130 (×2, 76% Fe), 136 (×2, 88% Fe), 147 (68% Fe), 170 (×2, 84% Fe), 170 (×2, 66% Fe), 174 (×2, 90% Fe), 175 (×2, 77% Fe), 178 (×2, 77% Fe), 179 (×2, 89% Fe), 187 (92% O), 187 (92% O), 187 (×2, 91% Fe), 188 (×2, 93% Fe), 192 (78% Fe), 201 (85% Fe), 211 (86% Fe), 216 (×2, 79% Fe), 216 (88% Fe), 219 (×2, 78% Fe), 219 (83% Fe), 224 (79% Fe), 231 (×2, 55% Fe), 233 (×2, 76% O), 245 (×2, 52% Fe), 251 (×2, 51% O), 253 (×2, 83% O), 264 (76% Fe), 266 (×2, 66% Fe), 275 (×2, 55% Fe), 280 (100% O), 280 (100% O), 287 (×2, 85% O), 288 (×2, 89% O), 289 (×2, 91% O), 291 (×2, 80% O), 299 (51% O), 302 (×2, 76% Fe), 307 (82% Fe), 321 (100% O), 321 (100% O), 322 (73% Fe), 325 (×2, 68% O), 329 (×2, 69% Fe), 329 (×2, 76% O), 333 (62% O), 339 (87% Fe), 341 (58% Fe), 348 (×2, 70% Fe), 351 (68% Fe), 355 (×2, 94% O), 358 (×2, 94% O), 363 (60% O), 364 (×2, 82% Fe), 365 (57% O), 370 (×2, 87% Fe), 395 (×2, 91% O), 398 (×2, 91% O), 400 (×2, 90% O), 405 (×2, 91% O), 410 (55% O), 421 (63% O), 423 (52% O), 425 (×2, 88% O), 426 (×2, 88% O), 426 (×2, 87% O), 427 (×2, 87% O), 429 (54% Fe), 451 (91% O), 451 (91% O), 452 (91% O), 452 (91% O), 461 (×2, 85% O), 462 (×2, 86% O), 464 (×2, 92% O), 464 (×2, 92% O), 467 (65% O), 477 (74% O), 479 (65% O), 488 (64% O), 501 (85% O), 506 (83% O), 513 (85% O), 522 (93% O), 527 (90% O), 545 (×2, 91% O), 546 (×2, 90% O), 547 (×2, 92% O), 547 (×2, 90% O), 556 (×2, 85% O), 558 (×2, 87% O), 558 (×2, 86% O), 560 (×2, 88% O), 589 (×2, 80% O), 589 (×2, 80% O), 618 (86% O), 626 (×2, 95% O), 627 (×2, 96% O), 628 (×2, 96% O), 629 (×2, 96% O), 635 (89% O), 635 (89% O), 691 (84% O), 693 (98% O), 693 (93% O), 710 (90% O), 712 (93% O), 714 (93% O), 716 (93% O), 720 (99% O), 722 (98% O), 749 (99% O), 750 (99% O). In a polar crystal these are the transverse frequencies.", "The lowest frequency is too near zero to tell whether the crystal would distort, since for such a vibration a real one under 60 cm⁻¹ can't be told from an imaginary one.", "By site, the lowest vibration's kinetic energy is 88% Fe2.", "With an imaginary vibration, no element's frequency in step with its copies is given, nor the root mean square of all."]}, "run_times": {"this_calculation": ["Our DFT code, HSEsol DFPT Γ-point phonons with their ground state (64 atoms, 9 k-points, spin-polarised): 2.1 h on 32 vCPUs (AMD EPYC)."]}}